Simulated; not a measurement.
{"formula": "B2CS", "space_group": "I-42d", "property": "point defect", "of": {"defect": "interstitial H"}, "method": {"name": "HSE06 supercell at one k-point, with the atoms held where r²SCAN left them after a search in PBEsol, and corrected for its size", "program": "VASP 6.6.1, with our DFT code for the band gap and the permittivities, and pydefect 0.10.1 for the correction"}, "notes": ["Charges from +1 to −1 were calculated, in a supercell of 96 atoms whose images lie 9.7 Å apart. There, at one mean-value k-point, away from Γ, VASP relaxed twelve defect structures with PBEsol, and then, with r²SCAN, the best at each charge that the defect held. A relaxation stops, often at its first step in the second functional, once it is predicted to gain under 4 meV more in the first or 8 meV in the second, and that gain is counted. One that runs out of steps may have up to 50 meV left. The size correction (after Kumagai and Oba) uses a static permittivity of 8.2 to 9.3 by axis.", "Only its likeliest places were calculated, so a lower one may have been missed. Only the nearest neighbours are listed, so longer bonds may be left out.", "The remaining notes are on the crystal's structure and ground state.", "The gap in r²SCAN is typically 20 to 30% too narrow, by our tests."], "values": {"host_band_gap_eV": 2.22, "stable_charges": [1, -1], "transition_levels": [{"charges": "+1/-1", "above_valence_band_eV": 1.46, "below_conduction_band_eV": 0.76}]}, "structure": {"cell": {"a": 4.149, "c": 8.201}, "sites": [["B", "8d", 0.1853, 0.25, 0.125], ["C", "4a", 0, 0, 0], ["S", "4b", 0, 0, 0.5]], "relaxed_in": "r²SCAN", "starting_structure": "a calculated one from the Alexandria database"}, "ground_state": {"method": "r²SCAN", "program": "our DFT code", "energy_above_hull_meV_per_atom": 75, "magnetic_order": "none"}, "notes_on_the_results": {"notes": ["VASP then ran HSE06 on four of the defect's structures and on the perfect cell, with the atoms held. Those are the states that were stable in r²SCAN or might become so, and the hybrid hasn't tested any other charge. The valence-band top is the perfect cell's highest level, moved by r²SCAN's step from its k-point to the true top, and the gap of 2.2 eV is HSE06's by our DFT code.", "As the Fermi level rises through the gap, the defect's charge goes from +1 to −1. (+1/−1) lies 1.46 eV above the valence-band top and 0.76 eV below the conduction-band bottom. It takes more than one electron at once (negative U), and there the charge 0 lies 0.24 eV higher.", "Counting from the valence-band top, the study from r²SCAN's energies, in the same gap, has (+1/0) at 1.53 eV; (0/−1) at 1.54 eV. That study's energy at a charge of 0 isn't plain r²SCAN's, whose self-interaction tends to spread a carrier. The trapped electron's energy is taken from its orbital, as calculated in the same structure without that carrier. Not all of that study's levels are settled.", "At a charge of +1, it has 1 C at 1.14 Å and 1 B at 1.36 Å. At a charge of −1, it has 2 B at 1.29 Å.", "With self-interaction taken out, the study in r²SCAN traps an electron 0.69 eV from the conduction-band bottom, at a charge of 0. Methods can differ by half an eV or more on such a carrier, even on one structure."], "on_the_method": {"known_error": "This sort of defect wasn't checked systematically, but donors' levels deeper than 0.1 eV were 0.3 eV from measured ones on average, and anion vacancies' 0.5 eV."}}, "run_times": {"this_property": ["Our DFT code, r²SCAN single point (8 atoms, 128 k-points): 4 s on 4 vCPUs (Intel Xeon).", "Our DFT code, HSE06 single point with band energies (8 atoms, 147 k-points, bands at 1 k-point): 2.6 min on 16 vCPUs (Intel Xeon).", "Our DFT code, r²SCAN single point with band energies (8 atoms, 245 k-points, bands at 4 k-points): 5 s on 4 vCPUs (Intel Xeon).", "Our DFT code, r²SCAN DFPT Γ-point phonons, permittivity and Born charges with their ground state (8 atoms, 200 k-points, 11×11×11 k-mesh for the density and further k-points of its own for the field's response): 18 s on 16 vCPUs (AMD EPYC).", "pydefect, finite-size charge corrections, 21 runs: 2 to 3 s each on 4 vCPUs, summing to 48 s.", "Its runs, timed or not, include those on the perfect crystal, and the semilocal search for the defect's structures."]}}